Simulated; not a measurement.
{"reaction": "GaCpCl2 → GaCpCl + Cl", "what": "Loss of Cl from dichloro(cyclopentadienyl)gallium as a radical, in the gas", "ligands": {"Cp": "cyclopentadienyl"}, "about": "Each species is calculated as one uncharged molecule in vacuum, in its lowest form found, whatever its form in a real solid, liquid or vapour. Molecules are chosen to fill series, and some have never been made.", "series": ["Loss of Cl from MCpCl2 as a radical, in the gas", "Loss of Cl from GaCl2Z as a radical, in the gas"], "method": {"program": "The DFT code, in Gaussian basis sets, with all electrons and scalar relativity (X2C).", "structures": "Shapes, conformers and spins were searched with the learned potential OrbMol-v2. The lowest few of each spin were then relaxed in PBE0-D3(BJ), which also gave the harmonic vibrations. That used x2c-TZVPPall on C and H, and the energies' basis on other atoms.", "energies": "Single points on those structures, each with a search for lower electronic states, in x2c-TZVPPall (quadruple zeta from K on) with added diffuse functions, and with no counterpoise correction. Open shells are unrestricted, and so is a singlet where that lowers it. Each species has the spin that is lowest in ωB97M-V, which is the main method. ωB97M(2) is a double hybrid.", "CCSD(T)": "On restricted Hartree–Fock orbitals, in x2c-TZVPPall, plus MP2's change on going to x2c-QZVPPall with added diffuse functions. Hf to Hg instead have cc-pwCVTZ-PP and cc-pwCVQZ-PP, with core potentials. The valence is correlated, with any shells just under it, and the rest is frozen. It isn't extrapolated to a complete basis.", "thermal_terms": "An ideal gas at 1 bar, of rigid rotors with PBE0-D3(BJ)'s unscaled harmonic vibrations. The entropy of modes under about 100 cm⁻¹ is damped by Grimme's formula. Only one conformer counts, so entropies and free energies of floppy molecules are rough. All the methods share these terms, and the spin–orbit shift.", "charges_and_bond_orders": "Intrinsic charges and spin populations come from the DFT code's own form of intrinsic atomic orbitals, and bond orders are Wiberg–Mayer indices in similar orbitals.", "spin_orbit_coupling": "Only degenerate radicals' first-order lowering is counted, from their PBE0 orbitals, or for a free atom from the DFT code's built-in PBE atom."}, "check_against_measurements": "This reaction counts as unchecked, as the check had too few cases like it. On 36 measured main-group bond enthalpies (nearly all to H, halogens or alkyls, and none of them to Ga or In), ωB97M-V is off by a mean of 10 kJ/mol (3.1%), and passes the marks that were set beforehand.", "check_of_the_search": "Of 139 random reactions that were searched again, with 2.5 times the effort and other random starts, 0 of 263 species and 2 of 32 saddles came out over 4 kJ/mol lower. The largest fall in a barrier was 41 kJ/mol (13%). The reaction enthalpies moved by a mean of 0.1 kJ/mol (0.04%). That leaves out 1 whose repeat hadn't ended.", "products_less_reactants": {"enthalpy_at_298_K_kJ_per_mol": {"ωB97M-V": 401.3, "PBE0-D3(BJ)": 401.9, "r²SCAN-D4": 405.9, "ωB97M(2)": 404.8, "CCSD(T)": 403.4}, "agreement": "The 5 values agree on its sign. They span 5 kJ/mol, or 1% of ωB97M-V's.", "its_parts_kJ_per_mol": {"ωB97M-V electronic energy": 407.6, "spin–orbit shift": -3.7, "PBE0-D3(BJ) zero-point energy": -5.5, "heating to 298 K": 2.9}, "PBE0-D3(BJ)_entropy_at_298_K_J_per_mol_K": 146, "ωB97M-V_Gibbs_energy_at_1_bar_kJ_per_mol": {"298 K": 358, "500 K": 328, "700 K": 299}, "D3(BJ)_dispersion's_part_of_PBE0's_value_kJ_per_mol": 10.2}, "the_broken_bond_in_PBE0-D3(BJ)": {"ligand": "Cl", "distances_Å": {"Ga–Cl": 2.139}, "bond_order": 0.94, "relaxed_force_constant_N_per_m": 232, "ligand's_intrinsic_charge_e": -0.32, "ligand's_Bader_charge_e": -0.59, "electronic_energy_to_part_the_unrelaxed_fragments_kJ_per_mol": 421, "their_relaxation_afterwards_kJ_per_mol": {"the rest": -14, "the ligand": 0}}, "ceilings_on_the_rate": {"method": "A rough ceiling, as no path was searched: the equilibrium constant, times the rate at which the two products would rejoin if every collision of hard spheres 5 Å across did so, and at most kT/h. A barrier to rejoining, a change of spin or the need to line up makes the real rate lower, perhaps by powers of ten. It's the forward rate alone, in the high-pressure limit, so a small molecule at a reactor's pressure can be far slower, and a surface far faster. The rates aren't checked against measurements, and an error of 10 kJ/mol changes one 8-fold at 300 °C. The methods share their entropies, whose error can be tenfold too, and isn't in the spread.", "200 °C": {"log10_of_the_rate_per_s": {"ωB97M-V": -26.8, "PBE0-D3(BJ)": -26.9, "r²SCAN-D4": -27.3, "ωB97M(2)": -27.2, "CCSD(T)": -27.1}, "spread_across_methods_in_powers_of_ten": 0.5, "in_ωB97M-V": {"set_by": "the products' parting", "ΔH_kJ_per_mol": 401, "log10_of_the_prefactor_of_exp(−ΔH/RT)_per_s": 17.5}}, "300 °C": {"log10_of_the_rate_per_s": {"ωB97M-V": -19.1, "PBE0-D3(BJ)": -19.2, "r²SCAN-D4": -19.5, "ωB97M(2)": -19.4, "CCSD(T)": -19.3}, "spread_across_methods_in_powers_of_ten": 0.4, "in_ωB97M-V": {"set_by": "the products' parting", "ΔH_kJ_per_mol": 401, "log10_of_the_prefactor_of_exp(−ΔH/RT)_per_s": 17.5}}, "400 °C": {"log10_of_the_rate_per_s": {"ωB97M-V": -13.7, "PBE0-D3(BJ)": -13.8, "r²SCAN-D4": -14.1, "ωB97M(2)": -14.0, "CCSD(T)": -13.9}, "spread_across_methods_in_powers_of_ten": 0.4, "in_ωB97M-V": {"set_by": "the products' parting", "ΔH_kJ_per_mol": 401, "log10_of_the_prefactor_of_exp(−ΔH/RT)_per_s": 17.4}}}, "species": [{"species": "GaCpCl2", "name": "dichloro(cyclopentadienyl)gallium", "formula": "C5H5Cl2Ga", "spin": "singlet", "starts_relaxed": {"by the learned potential": 24, "by DFT, until clearly higher": 1}, "in_PBE0-D3(BJ)": {"bonds_to_the_centre": [{"ligand": "Cp", "count": 1, "binds": "by 2 of its 5 possible donor atoms", "distances_Å": {"Ga–C": [2.108, 2.109, 2.796, 2.798, 3.138]}, "sum_of_those_bonds'_orders": 1.08, "ligand's_intrinsic_charge_e": -0.22}, {"ligand": "Cl", "count": 1, "distances_Å": {"Ga–Cl": 2.139}, "bond_order": 0.94, "relaxed_force_constant_N_per_m": 232, "ligand's_intrinsic_charge_e": -0.32}, {"ligand": "Cl", "count": 1, "distances_Å": {"Ga–Cl": 2.12}, "bond_order": 0.98, "relaxed_force_constant_N_per_m": 247, "ligand's_intrinsic_charge_e": -0.3}], "angles_degrees": {"Cl–Ga–Cl": [117], "Cl–Ga–Cp": [117, 126]}, "centre's_charge_e": {"intrinsic": 0.84, "Bader": 1.51}, "dipole_moment_D": 2.84, "highest_filled_level_eV": -7.42, "orbital_gap_eV": 6.04, "zero_point_energy_kJ_per_mol": 225.7, "entropy_at_298_K_J_per_mol_K": 398, "strongest_harmonic_infrared_bands_[cm⁻¹,km/mol]": [[423, 102], [443, 64], [792, 113], [846, 108], [995, 47]], "atoms_Å": "Ga 0.000 0.000 0.000; C 2.692 1.318 -0.930; C 1.721 2.169 -0.402; C 0.467 1.826 -0.946; C 0.704 0.695 -1.861; C 2.087 0.424 -1.813; H 3.733 1.307 -0.645; H 1.884 2.937 0.340; H -0.433 2.425 -0.929; H 0.002 0.348 -2.607; H 2.578 -0.380 -2.340; Cl -2.079 -0.498 0.069; Cl 1.253 -0.912 1.447"}}, {"species": "GaCpCl", "name": "chloro(cyclopentadienyl)gallium", "formula": "C5H5ClGa", "spin": "doublet", "⟨S²⟩_in_ωB97M-V": 0.754, "starts_relaxed": {"by the learned potential": 24, "by DFT, until clearly higher": 1}, "in_PBE0-D3(BJ)": {"bonds_to_the_centre": [{"ligand": "Cp", "count": 1, "binds": "by 5 of its 5 possible donor atoms", "distances_Å": {"Ga–C": [2.227, 2.303, 2.303, 2.472, 2.472]}, "sum_of_those_bonds'_orders": 1.24, "ligand's_intrinsic_charge_e": -0.24}, {"ligand": "Cl", "count": 1, "distances_Å": {"Ga–Cl": 2.226}, "bond_order": 0.95, "relaxed_force_constant_N_per_m": 138, "ligand's_intrinsic_charge_e": -0.34}], "angles_degrees": {"Cl–Ga–Cp": [138]}, "centre's_charge_e": {"intrinsic": 0.57, "Bader": 1.03}, "centre's_intrinsic_spin_population": 0.71, "dipole_moment_D": 2.86, "highest_filled_level_eV": -6.07, "orbital_gap_eV": 2.72, "zero_point_energy_kJ_per_mol": 220.2, "entropy_at_298_K_J_per_mol_K": 378, "strongest_harmonic_infrared_bands_[cm⁻¹,km/mol]": [[130, 11], [338, 110], [791, 31], [830, 185], [1033, 29]], "atoms_Å": "Ga 0.000 0.000 0.000; C -1.462 -0.816 -1.818; C -0.096 -0.710 -2.189; C 0.274 0.658 -2.110; C -0.851 1.380 -1.635; C -1.925 0.464 -1.479; H -2.028 -1.733 -1.760; H 0.541 -1.518 -2.516; H 1.245 1.069 -2.338; H -0.891 2.445 -1.465; H -2.911 0.708 -1.114; Cl 1.941 0.436 0.999"}}, {"species": "Cl", "name": "chlorine atom", "formula": "Cl", "smiles": "[Cl]", "spin": "doublet", "⟨S²⟩_in_ωB97M-V": 0.752}], "run_times": ["search over shapes, conformers and spins, with the learned potential OrbMol-v2, 2 runs (12 to 13 atoms): 27 to 38 s each on 4 vCPUs (AMD EPYC).", "PBE0-D3(BJ) relaxations and vibrations, in the DFT code, 2 runs (12 to 13 atoms): 144 to 168 s each on 8 vCPUs (AMD EPYC).", "single points in four functionals, with PBE0's charges and bond orders, in the DFT code, 2 runs (12 to 13 atoms): 66 to 99 s each on 8 vCPUs (AMD EPYC).", "PBE0-D3(BJ) relaxations and vibrations, in the DFT code (1 atoms): 5 s on 4 vCPUs (Intel Xeon).", "single points in four functionals, with PBE0's charges and bond orders, in the DFT code (1 atoms): 7 s on 4 vCPUs (Intel Xeon).", "CCSD(T) in a triple-zeta basis, and MP2 in a quadruple-zeta one, in the DFT code, 2 runs (12 to 13 atoms): 166 to 487 s each on 16 vCPUs (AMD EPYC).", "CCSD(T) in a triple-zeta basis, and MP2 in a quadruple-zeta one, in the DFT code (1 atoms): 4 s on 4 vCPUs (AMD EPYC).", "PBE0-D3(BJ) single points of the two unrelaxed fragments, in the DFT code (12 atoms): 10 s on 4 vCPUs (AMD EPYC)."]}